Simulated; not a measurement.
{"formula": "Na3MnRh3S8", "space_group": "R-3m", "property": "band gap", "method": {"name": "HSE06, without phonons or spin–orbit coupling", "program": "dft", "known_error": "In our tests on 44 magnetic insulators of 3d metals, HSE06 missed the measured gap, mostly an edge of absorption, by 0.7 eV on average, and was usually too wide."}, "notes": ["Whether the gap is direct is judged in the zone of the magnetic cell, which is twice as large as the crystal's primitive cell and folds its bands.", "The remaining notes are on the crystal's structure and ground state.", "r²SCAN can choose the wrong magnetic order, or give one to a crystal that really has none."], "caution": "The crystal's structure or ground state is in some doubt; see the notes after the results.", "structure": {"cell": {"a": 7.082, "c": 19.375}, "sites": [["Na", "9d", 0.5, 0, 0.5], ["Mn", "3a", 0, 0, 0], ["Rh", "9e", 0.5, 0, 0], ["S", "6c", 0, 0, 0.2702], ["S", "18h", 0.1656, 0.8344, 0.0638]], "relaxed_in": "r²SCAN", "starting_structure": "a calculated one from the Alexandria database"}, "values": {"band_gap_eV": 1.34, "gap_type": "direct", "least_direct_gap_eV": 1.34}, "ground_state": {"method": "r²SCAN", "program": "dft", "energy_above_hull_meV_per_atom": 13, "band_gap_eV": 0.75, "magnetic_order": "antiferromagnetic"}, "notes_on_the_results": {"notes": ["The remaining notes are on the crystal's structure and ground state.", "A non-collinear magnetic order, of which none was calculated, is likely to be lower."]}, "run_times": {"this_property": ["HSE06 single point with band energies (30 atoms, 18 k-points, bands at 6 k-points, spin-polarised): 2.3 min on 32 vCPUs (Intel Xeon)."]}}